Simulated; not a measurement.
{"material": "amorphous Sc₀.₈Hf₀.₂O₁.₆ on 4H-SiC", "family": "amorphous insulators on GaN and silicon carbide", "design": {"channel": "4H-SiC", "host": "Sc", "guest": "Hf", "share": 0.2, "nitrogen": 0}, "what": "one periodic stack of amorphous Sc₀.₈Hf₀.₂O₁.₆ and 4H-SiC(0001), with two interfaces", "formula": "Hf8Sc32C120H24O76Si120", "method": "Quenched from the melt with the learned potential PET-MAD, and partly relaxed in r²SCAN with the channel's inner planes held. The barriers use this stack's line-up, HSE06 edges for the channel, and dielectric-dependent PBE0 edges for the vibrating glass. The channel is two mirrored halves, whose backs are capped with hydrogen and face each other across a gap.", "check_against_measurements": {"summary": "Barriers for holes were compared with 18 photoemission values from three groups, mostly of simple oxides on GaN. A change of insulator within one group's values was 0.63 eV off, against 1.03 eV for predicting no change, but among the metal oxides alone it was hardly better than predicting no change. Barriers for electrons failed the same check (1.6 eV off, no better than no change), and oxynitrides, the interface's own dipole and the other properties are unchecked.", "properties": {"barrier for holes": {"bar": "missed, with an error in a change of 0.63 eV, where 0.5 was allowed and predicting no change gives 1.03", "least_change_taken_as_resolved": "0.65 eV"}}, "failed": {"barrier for electrons": "an error in a change of 1.63 eV, against a bar of 0.50 and 1.60 for predicting no change"}}, "known_limit": "Against 12 measured cases on GaN and SiC, ten of this method's conduction edges were within about 0.8 eV, as often high as low. MgO's was about 3 eV too low, and that of an oxide of Al and Ti 1.5 eV too high. So a change in the barrier for electrons between insulators was no better than predicting none.", "caveats": ["By our own rule, a cell is partly crystallised if its cations' strongest Bragg peak is over half a perfect crystal's. Glassy ones have 0.15 to 0.4 of it, and some lie between.", "The hybrid's gaps of these glasses can miss those of real films by about 2 eV either way. Silica's is 9.9 eV against a measured 8.9 (Afanas'ev and Stesmans, 2000), and MgO's barriers on GaN are 2.3 eV for holes and 0.1 for electrons, against a measured 1.2 and 2.8 (Supardan and colleagues, 2019)."], "quench_ps": 13.8, "partly_crystallised": false, "strongest_bragg_peak_of_the_cations": 0.473, "barriers_ev": {"electrons": 0.624, "holes": 2.214}, "r2scan_gap_at_one_k_point_ev": 2.896, "largest_force_left_ev_angstrom": 0.127, "structure_from_learned_potential": {"lattice_angstrom": [[9.228, 5.328, 0.0], [-9.228, 5.328, 0.0], [0.0, 0.0, 46.26]], "sites_fractional": [["Si", 0.9976, 0.4987, 0.5938], ["Si", 0.1672, 0.8345, 0.592], ["Si", 0.9998, 0.0004, 0.5919], ["Si", 0.1645, 0.3342, 0.5934], ["Si", 0.3322, 0.6659, 0.5933], ["Si", 0.3311, 0.1658, 0.5928], ["Si", 0.497, 0.4998, 0.5929], ["Si", 0.6642, 0.8326, 0.5919], ["Si", 0.498, 0.0013, 0.5922], ["Si", 0.6651, 0.3352, 0.5924], ["Si", 0.8311, 0.6661, 0.5914], ["Si", 0.8328, 0.1695, 0.5923], ["C", 0.1655, 0.6663, 0.5797], ["C", 0.3328, 0.0011, 0.5786], ["C", 0.1658, 0.1682, 0.5793], ["C", 0.3304, 0.4991, 0.5792], ["C", 0.4981, 0.834, 0.5792], ["C", 0.4969, 0.3331, 0.5793], ["C", 0.664, 0.6662, 0.5786], ["C", 0.8322, 0.0007, 0.5792], ["C", 0.6653, 0.1667, 0.5789], ["C", 0.8329, 0.5006, 0.5788], ["C", 0.9997, 0.8338, 0.5787], ["C", 0.9995, 0.3335, 0.579], ["Si", 0.1663, 0.6664, 0.5385], ["Si", 0.3334, 0.0003, 0.5379], ["Si", 0.1667, 0.1674, 0.5382], ["Si", 0.3325, 0.4996, 0.5383], ["Si", 0.4995, 0.8334, 0.5381], ["Si", 0.4992, 0.3333, 0.5383], ["Si", 0.6659, 0.6663, 0.5379], ["Si", 0.8331, 0.0002, 0.5381], ["Si", 0.6665, 0.1666, 0.538], ["Si", 0.8335, 0.5, 0.5382], ["Si", 0.0, 0.8334, 0.5379], ["Si", 0.0001, 0.3335, 0.5382], ["C", 0.1667, 0.5, 0.5245], ["C", 0.3333, 0.8333, 0.5245], ["C", 0.1667, 1.0, 0.5245], ["C", 0.3333, 0.3333, 0.5245], ["C", 0.5, 0.6667, 0.5245], ["C", 0.5, 0.1667, 0.5245], ["C", 0.6667, 0.5, 0.5245], ["C", 0.8333, 0.8333, 0.5245], ["C", 0.6667, 1.0, 0.5245], ["C", 0.8333, 0.3333, 0.5245], ["C", 0.0, 0.6667, 0.5245], ["C", 0.0, 0.1667, 0.5245], ["Si", 0.1667, 0.5, 0.4835], ["Si", 0.3333, 0.8333, 0.4835], ["Si", 0.1667, 1.0, 0.4835], ["Si", 0.3333, 0.3333, 0.4835], ["Si", 0.5, 0.6667, 0.4835], ["Si", 0.5, 0.1667, 0.4835], ["Si", 0.6667, 0.5, 0.4835], ["Si", 0.8333, 0.8333, 0.4835], ["Si", 0.6667, 1.0, 0.4835], ["Si", 0.8333, 0.3333, 0.4835], ["Si", 0.0, 0.6667, 0.4835], ["Si", 0.0, 0.1667, 0.4835], ["C", 0.1667, 0.6667, 0.4699], ["C", 0.3333, 0.0, 0.4699], ["C", 0.1667, 0.1667, 0.4699], ["C", 0.3333, 0.5, 0.4699], ["C", 0.5, 0.8333, 0.4699], ["C", 0.5, 0.3333, 0.4699], ["C", 0.6667, 0.6667, 0.4699], ["C", 0.8333, 0.0, 0.4699], ["C", 0.6667, 0.1667, 0.4699], ["C", 0.8333, 0.5, 0.4699], ["C", 0.0, 0.8333, 0.4699], ["C", 0.0, 0.3333, 0.4699], ["Si", 0.1667, 0.6667, 0.4291], ["Si", 0.3333, 0.0, 0.4291], ["Si", 0.1667, 0.1667, 0.4291], ["Si", 0.3333, 0.5, 0.4291], ["Si", 0.5, 0.8333, 0.4291], ["Si", 0.5, 0.3333, 0.4291], ["Si", 0.6667, 0.6667, 0.4291], ["Si", 0.8333, 0.0, 0.4291], ["Si", 0.6667, 0.1667, 0.4291], ["Si", 0.8333, 0.5, 0.4291], ["Si", 0.0, 0.8333, 0.4291], ["Si", 0.0, 0.3333, 0.4291], ["C", 1.0, 0.5, 0.4156], ["C", 0.1667, 0.8333, 0.4156], ["C", 0.0, 0.0, 0.4156], ["C", 0.1667, 0.3333, 0.4156], ["C", 0.3333, 0.6667, 0.4156], ["C", 0.3333, 0.1667, 0.4156], ["C", 0.5, 0.5, 0.4156], ["C", 0.6667, 0.8333, 0.4156], ["C", 0.5, 1.0, 0.4156], ["C", 0.6667, 0.3333, 0.4156], ["C", 0.8333, 0.6667, 0.4156], ["C", 0.8333, 0.1667, 0.4156], ["Si", 1.0, 0.5, 0.3747], ["Si", 0.1667, 0.8333, 0.3747], ["Si", 0.0, 0.0, 0.3747], ["Si", 0.1667, 0.3333, 0.3747], ["Si", 0.3333, 0.6667, 0.3747], ["Si", 0.3333, 0.1667, 0.3747], ["Si", 0.5, 0.5, 0.3747], ["Si", 0.6667, 0.8333, 0.3747], ["Si", 0.5, 1.0, 0.3747], ["Si", 0.6667, 0.3333, 0.3747], ["Si", 0.8333, 0.6667, 0.3747], ["Si", 0.8333, 0.1667, 0.3747], ["C", 0.1667, 0.6667, 0.361], ["C", 0.3333, 0.0, 0.361], ["C", 0.1667, 0.1667, 0.361], ["C", 0.3333, 0.5, 0.361], ["C", 0.5, 0.8333, 0.361], ["C", 0.5, 0.3333, 0.361], ["C", 0.6667, 0.6667, 0.361], ["C", 0.8333, 0.0, 0.361], ["C", 0.6667, 0.1667, 0.361], ["C", 0.8333, 0.5, 0.361], ["C", 0.0, 0.8333, 0.361], ["C", 0.0, 0.3333, 0.361], ["H", 0.1667, 0.6667, 0.3379], ["H", 0.3333, 0.0, 0.3379], ["H", 0.1667, 0.1667, 0.3379], ["H", 0.3333, 0.5, 0.3379], ["H", 0.5, 0.8333, 0.3379], ["H", 0.5, 0.3333, 0.3379], ["H", 0.6667, 0.6667, 0.3379], ["H", 0.8333, 0.0, 0.3379], ["H", 0.6667, 0.1667, 0.3379], ["H", 0.8333, 0.5, 0.3379], ["H", 0.0, 0.8333, 0.3379], ["H", 0.0, 0.3333, 0.3379], ["Si", 0.0045, 0.5051, 0.9995], ["Si", 0.1714, 0.8369, 0.0001], ["Si", 0.9993, 0.005, 0.0002], ["Si", 0.1703, 0.3362, 0.0002], ["Si", 0.3364, 0.6726, 0.9986], ["Si", 0.3356, 0.1679, 0.9988], ["Si", 0.5008, 0.5019, 0.9996], ["Si", 0.667, 0.8343, 0.0011], ["Si", 0.5144, 0.0041, 0.997], ["Si", 0.6711, 0.3388, 0.9989], ["Si", 0.8345, 0.6699, 0.9998], ["Si", 0.8392, 0.1744, 0.0006], ["C", 0.169, 0.6695, 0.0134], ["C", 0.3417, 0.0032, 0.0115], ["C", 0.1691, 0.169, 0.0134], ["C", 0.3357, 0.504, 0.0129], ["C", 0.502, 0.8358, 0.0135], ["C", 0.5021, 0.3358, 0.0127], ["C", 0.6679, 0.6673, 0.0134], ["C", 0.833, 0.0037, 0.0139], ["C", 0.6713, 0.1728, 0.013], ["C", 0.8375, 0.5049, 0.0131], ["C", 0.002, 0.8368, 0.0131], ["C", 0.0053, 0.3393, 0.0135], ["Si", 0.167, 0.667, 0.0542], ["Si", 0.3356, 0.0007, 0.0534], ["Si", 0.1672, 0.167, 0.0543], ["Si", 0.3339, 0.5009, 0.0541], ["Si", 0.5, 0.834, 0.0541], ["Si", 0.5002, 0.3335, 0.0539], ["Si", 0.6667, 0.6664, 0.0545], ["Si", 0.833, 0.0008, 0.0546], ["Si", 0.6669, 0.1674, 0.054], ["Si", 0.8342, 0.5009, 0.0542], ["Si", 0.0003, 0.8337, 0.0542], ["Si", 0.0009, 0.3345, 0.0545], ["C", 0.1667, 0.5, 0.0679], ["C", 0.3333, 0.8333, 0.0679], ["C", 0.1667, 1.0, 0.0679], ["C", 0.3333, 0.3333, 0.0679], ["C", 0.5, 0.6667, 0.0679], ["C", 0.5, 0.1667, 0.0679], ["C", 0.6667, 0.5, 0.0679], ["C", 0.8333, 0.8333, 0.0679], ["C", 0.6667, 1.0, 0.0679], ["C", 0.8333, 0.3333, 0.0679], ["C", 0.0, 0.6667, 0.0679], ["C", 0.0, 0.1667, 0.0679], ["Si", 0.1667, 0.5, 0.1089], ["Si", 0.3333, 0.8333, 0.1089], ["Si", 0.1667, 1.0, 0.1089], ["Si", 0.3333, 0.3333, 0.1089], ["Si", 0.5, 0.6667, 0.1089], ["Si", 0.5, 0.1667, 0.1089], ["Si", 0.6667, 0.5, 0.1089], ["Si", 0.8333, 0.8333, 0.1089], ["Si", 0.6667, 1.0, 0.1089], ["Si", 0.8333, 0.3333, 0.1089], ["Si", 0.0, 0.6667, 0.1089], ["Si", 0.0, 0.1667, 0.1089], ["C", 0.1667, 0.6667, 0.1225], ["C", 0.3333, 0.0, 0.1225], ["C", 0.1667, 0.1667, 0.1225], ["C", 0.3333, 0.5, 0.1225], ["C", 0.5, 0.8333, 0.1225], ["C", 0.5, 0.3333, 0.1225], ["C", 0.6667, 0.6667, 0.1225], ["C", 0.8333, 0.0, 0.1225], ["C", 0.6667, 0.1667, 0.1225], ["C", 0.8333, 0.5, 0.1225], ["C", 0.0, 0.8333, 0.1225], ["C", 0.0, 0.3333, 0.1225], ["Si", 0.1667, 0.6667, 0.1633], ["Si", 0.3333, 0.0, 0.1633], ["Si", 0.1667, 0.1667, 0.1633], ["Si", 0.3333, 0.5, 0.1633], ["Si", 0.5, 0.8333, 0.1633], ["Si", 0.5, 0.3333, 0.1633], ["Si", 0.6667, 0.6667, 0.1633], ["Si", 0.8333, 0.0, 0.1633], ["Si", 0.6667, 0.1667, 0.1633], ["Si", 0.8333, 0.5, 0.1633], ["Si", 0.0, 0.8333, 0.1633], ["Si", 0.0, 0.3333, 0.1633], ["C", 1.0, 0.5, 0.1768], ["C", 0.1667, 0.8333, 0.1768], ["C", 0.0, 0.0, 0.1768], ["C", 0.1667, 0.3333, 0.1768], ["C", 0.3333, 0.6667, 0.1768], ["C", 0.3333, 0.1667, 0.1768], ["C", 0.5, 0.5, 0.1768], ["C", 0.6667, 0.8333, 0.1768], ["C", 0.5, 1.0, 0.1768], ["C", 0.6667, 0.3333, 0.1768], ["C", 0.8333, 0.6667, 0.1768], ["C", 0.8333, 0.1667, 0.1768], ["Si", 1.0, 0.5, 0.2177], ["Si", 0.1667, 0.8333, 0.2177], ["Si", 0.0, 0.0, 0.2177], ["Si", 0.1667, 0.3333, 0.2177], ["Si", 0.3333, 0.6667, 0.2177], ["Si", 0.3333, 0.1667, 0.2177], ["Si", 0.5, 0.5, 0.2177], ["Si", 0.6667, 0.8333, 0.2177], ["Si", 0.5, 1.0, 0.2177], ["Si", 0.6667, 0.3333, 0.2177], ["Si", 0.8333, 0.6667, 0.2177], ["Si", 0.8333, 0.1667, 0.2177], ["C", 0.1667, 0.6667, 0.2313], ["C", 0.3333, 0.0, 0.2313], ["C", 0.1667, 0.1667, 0.2313], ["C", 0.3333, 0.5, 0.2313], ["C", 0.5, 0.8333, 0.2313], ["C", 0.5, 0.3333, 0.2313], ["C", 0.6667, 0.6667, 0.2313], ["C", 0.8333, 0.0, 0.2313], ["C", 0.6667, 0.1667, 0.2313], ["C", 0.8333, 0.5, 0.2313], ["C", 0.0, 0.8333, 0.2313], ["C", 0.0, 0.3333, 0.2313], ["H", 0.1667, 0.6667, 0.2545], ["H", 0.3333, 0.0, 0.2545], ["H", 0.1667, 0.1667, 0.2545], ["H", 0.3333, 0.5, 0.2545], ["H", 0.5, 0.8333, 0.2545], ["H", 0.5, 0.3333, 0.2545], ["H", 0.6667, 0.6667, 0.2545], ["H", 0.8333, 0.0, 0.2545], ["H", 0.6667, 0.1667, 0.2545], ["H", 0.8333, 0.5, 0.2545], ["H", 0.0, 0.8333, 0.2545], ["H", 0.0, 0.3333, 0.2545], ["O", 0.9998, 0.0011, 0.6277], ["O", 0.4913, 0.0021, 0.6287], ["O", 0.0803, 0.966, 0.9072], ["Sc", 0.2513, 0.1766, 0.7676], ["O", 0.2336, 0.4815, 0.8408], ["O", 0.8283, 0.6711, 0.9631], ["O", 0.5061, 0.6691, 0.6756], ["O", 0.7503, 0.8537, 0.9146], ["Hf", 0.832, 0.4956, 0.9349], ["O", 0.6636, 0.0076, 0.6746], ["Sc", 0.0141, 0.8594, 0.9434], ["O", 0.2891, 0.8635, 0.9028], ["Sc", 0.2098, 0.7089, 0.9341], ["O", 0.8566, 0.1846, 0.965], ["Hf", 0.3287, 0.0003, 0.6584], ["O", 0.0045, 0.5034, 0.963], ["Hf", 0.6341, 0.2622, 0.8316], ["O", 0.253, 0.868, 0.8437], ["O", 0.9273, 0.1535, 0.9124], ["Sc", 0.1748, 0.6787, 0.7047], ["O", 0.3445, 0.6666, 0.6284], ["O", 0.9922, 0.1422, 0.6786], ["O", 0.7259, 0.7866, 0.8502], ["O", 0.8214, 0.2991, 0.6848], ["O", 0.9852, 0.1997, 0.8575], ["O", 0.3318, 0.6819, 0.9638], ["Sc", 0.9959, 0.7995, 0.6534], ["O", 0.6604, 0.4636, 0.8383], ["O", 0.6862, 0.3877, 0.73], ["O", 0.926, 0.7463, 0.7982], ["O", 0.3833, 0.7874, 0.7925], ["O", 0.9327, 0.0457, 0.8043], ["Sc", 0.0012, 0.3672, 0.6607], ["Sc", 0.8899, 0.5654, 0.8235], ["Sc", 0.3337, 0.5008, 0.6589], ["O", 0.063, 0.0416, 0.7476], ["O", 0.1511, 0.9873, 0.677], ["O", 0.4436, 0.1559, 0.8561], ["Hf", 0.965, 0.4259, 0.7712], ["O", 0.8292, 0.6716, 0.6268], ["Sc", 0.6611, 0.645, 0.6555], ["O", 0.0063, 0.6614, 0.682], ["O", 0.6636, 0.8339, 0.6278], ["O", 0.8544, 0.3509, 0.9119], ["Sc", 0.492, 0.8263, 0.6567], ["Sc", 0.7197, 0.1127, 0.7155], ["O", 0.8055, 0.9943, 0.7289], ["Sc", 0.6188, 0.8263, 0.8792], ["Sc", 0.4402, 0.9635, 0.8729], ["Sc", 0.9104, 0.8785, 0.8277], ["O", 0.8407, 0.3703, 0.8503], ["O", 0.7021, 0.5377, 0.9114], ["Sc", 0.8299, 0.0025, 0.6527], ["Hf", 0.8406, 0.5637, 0.7111], ["O", 0.3305, 0.1753, 0.9635], ["O", 0.6646, 0.3314, 0.6269], ["Sc", 0.9165, 0.1049, 0.7656], ["Sc", 0.0249, 0.3458, 0.9356], ["Sc", 0.1703, 0.1732, 0.6571], ["Sc", 0.6704, 0.1977, 0.6544], ["O", 0.5589, 0.0074, 0.9629], ["Sc", 0.4981, 0.3265, 0.7027], ["Sc", 0.0778, 0.1295, 0.8881], ["Sc", 0.3769, 0.9251, 0.7671], ["Sc", 0.0463, 0.828, 0.762], ["O", 0.5457, 0.057, 0.741], ["O", 0.2533, 0.3138, 0.9008], ["O", 0.2252, 0.9844, 0.7847], ["O", 0.9188, 0.699, 0.8575], ["O", 0.6513, 0.0951, 0.8498], ["O", 0.2621, 0.2317, 0.8098], ["O", 0.9963, 0.4866, 0.6285], ["O", 0.0093, 0.6859, 0.9179], ["O", 0.3174, 0.1496, 0.6284], ["Hf", 0.7262, 0.0089, 0.939], ["O", 0.1759, 0.5251, 0.9119], ["O", 0.4945, 0.1645, 0.6791], ["O", 0.333, 0.3302, 0.6799], ["O", 0.8405, 0.833, 0.6736], ["O", 0.1648, 0.8327, 0.9646], ["O", 0.2089, 0.8121, 0.7403], ["O", 0.8979, 0.7551, 0.7293], ["O", 0.821, 0.2286, 0.7536], ["O", 0.4175, 0.25, 0.7433], ["O", 0.4949, 0.5024, 0.9632], ["O", 0.1738, 0.3372, 0.964], ["Sc", 0.2748, 0.6898, 0.8256], ["O", 0.1026, 0.0099, 0.851], ["Sc", 0.308, 0.5246, 0.8818], ["Sc", 0.1119, 0.2831, 0.8216], ["O", 0.5209, 0.6164, 0.8949], ["O", 0.1717, 0.8461, 0.6276], ["O", 0.4919, 0.1466, 0.7988], ["O", 0.0648, 0.5717, 0.8041], ["O", 0.6871, 0.3588, 0.964], ["Sc", 0.7027, 0.6004, 0.8696], ["Hf", 0.2841, 0.0637, 0.8269], ["Hf", 0.8238, 0.213, 0.877], ["O", 0.9966, 0.5382, 0.735], ["O", 0.6704, 0.5132, 0.6844], ["O", 0.6368, 0.0177, 0.9004], ["O", 0.8323, 0.1723, 0.6284], ["O", 0.6673, 0.8275, 0.9655], ["O", 0.164, 0.3342, 0.63], ["Sc", 0.6113, 0.2472, 0.7616], ["O", 0.1757, 0.5086, 0.6826], ["O", 0.9876, 0.0022, 0.9653], ["Sc", 0.6414, 0.6639, 0.9351], ["O", 0.4965, 0.5076, 0.6281], ["Sc", 0.1034, 0.8289, 0.8812], ["Sc", 0.9457, 0.9542, 0.7099], ["Sc", 0.3322, 0.3281, 0.9415], ["O", 0.0742, 0.3167, 0.7789], ["O", 0.7758, 0.3829, 0.7931], ["O", 0.4186, 0.7609, 0.8631], ["O", 0.3332, 0.8382, 0.6789]]}, "structure_after_r2scan": {"lattice_angstrom": [[9.228, 5.328, 0.0], [-9.228, 5.328, 0.0], [0.0, 0.0, 46.26]], "sites_fractional": [["Si", 0.9974, 0.4975, 0.5938], ["Si", 0.1663, 0.8325, 0.592], ["Si", 0.999, 0.9986, 0.5921], ["Si", 0.164, 0.3327, 0.5933], ["Si", 0.3315, 0.6643, 0.5933], ["Si", 0.3305, 0.1641, 0.593], ["Si", 0.4963, 0.498, 0.5929], ["Si", 0.6634, 0.8308, 0.592], ["Si", 0.4971, 0.9995, 0.5922], ["Si", 0.6649, 0.3341, 0.5926], ["Si", 0.8301, 0.6638, 0.5915], ["Si", 0.8322, 0.1682, 0.5924], ["C", 0.1653, 0.6652, 0.5798], ["C", 0.3321, 0.9995, 0.5787], ["C", 0.1653, 0.1666, 0.5795], ["C", 0.3301, 0.4979, 0.5793], ["C", 0.4977, 0.8328, 0.5793], ["C", 0.4966, 0.3317, 0.5795], ["C", 0.6636, 0.6649, 0.5787], ["C", 0.8316, 0.9995, 0.5795], ["C", 0.6647, 0.1656, 0.5791], ["C", 0.8324, 0.4992, 0.5788], ["C", 0.9988, 0.8321, 0.5789], ["C", 0.9989, 0.3324, 0.5792], ["Si", 0.1663, 0.666, 0.5385], ["Si", 0.3333, 1.0, 0.5379], ["Si", 0.1666, 0.167, 0.5382], ["Si", 0.3324, 0.4993, 0.5383], ["Si", 0.4994, 0.8331, 0.5382], ["Si", 0.4991, 0.3329, 0.5384], ["Si", 0.6658, 0.666, 0.538], ["Si", 0.833, 0.9999, 0.5381], ["Si", 0.6663, 0.1663, 0.5381], ["Si", 0.8334, 0.4997, 0.5382], ["Si", 0.9999, 0.833, 0.5379], ["Si", 1.0, 0.3332, 0.5382], ["C", 0.1667, 0.5, 0.5245], ["C", 0.3333, 0.8333, 0.5245], ["C", 0.1667, 1.0, 0.5245], ["C", 0.3333, 0.3333, 0.5245], ["C", 0.5, 0.6667, 0.5245], ["C", 0.5, 0.1667, 0.5245], ["C", 0.6667, 0.5, 0.5245], ["C", 0.8333, 0.8333, 0.5245], ["C", 0.6667, 1.0, 0.5245], ["C", 0.8333, 0.3333, 0.5245], ["C", 0.0, 0.6667, 0.5245], ["C", 0.0, 0.1667, 0.5245], ["Si", 0.1667, 0.5, 0.4835], ["Si", 0.3333, 0.8333, 0.4835], ["Si", 0.1667, 1.0, 0.4835], ["Si", 0.3333, 0.3333, 0.4835], ["Si", 0.5, 0.6667, 0.4835], ["Si", 0.5, 0.1667, 0.4835], ["Si", 0.6667, 0.5, 0.4835], ["Si", 0.8333, 0.8333, 0.4835], ["Si", 0.6667, 1.0, 0.4835], ["Si", 0.8333, 0.3333, 0.4835], ["Si", 0.0, 0.6667, 0.4835], ["Si", 0.0, 0.1667, 0.4835], ["C", 0.1667, 0.6667, 0.4699], ["C", 0.3333, 0.0, 0.4699], ["C", 0.1667, 0.1667, 0.4699], ["C", 0.3333, 0.5, 0.4699], ["C", 0.5, 0.8333, 0.4699], ["C", 0.5, 0.3333, 0.4699], ["C", 0.6667, 0.6667, 0.4699], ["C", 0.8333, 0.0, 0.4699], ["C", 0.6667, 0.1667, 0.4699], ["C", 0.8333, 0.5, 0.4699], ["C", 0.0, 0.8333, 0.4699], ["C", 0.0, 0.3333, 0.4699], ["Si", 0.1667, 0.6667, 0.4291], ["Si", 0.3333, 0.0, 0.4291], ["Si", 0.1667, 0.1667, 0.4291], ["Si", 0.3333, 0.5, 0.4291], ["Si", 0.5, 0.8333, 0.4291], ["Si", 0.5, 0.3333, 0.4291], ["Si", 0.6667, 0.6667, 0.4291], ["Si", 0.8333, 0.0, 0.4291], ["Si", 0.6667, 0.1667, 0.4291], ["Si", 0.8333, 0.5, 0.4291], ["Si", 0.0, 0.8333, 0.4291], ["Si", 0.0, 0.3333, 0.4291], ["C", 1.0, 0.5, 0.4156], ["C", 0.1667, 0.8333, 0.4156], ["C", 0.0, 0.0, 0.4156], ["C", 0.1667, 0.3333, 0.4156], ["C", 0.3333, 0.6667, 0.4156], ["C", 0.3333, 0.1667, 0.4156], ["C", 0.5, 0.5, 0.4156], ["C", 0.6667, 0.8333, 0.4156], ["C", 0.5, 1.0, 0.4156], ["C", 0.6667, 0.3333, 0.4156], ["C", 0.8333, 0.6667, 0.4156], ["C", 0.8333, 0.1667, 0.4156], ["Si", 1.0, 0.5, 0.3747], ["Si", 0.1667, 0.8333, 0.3747], ["Si", 0.0, 0.0, 0.3747], ["Si", 0.1667, 0.3333, 0.3747], ["Si", 0.3333, 0.6667, 0.3747], ["Si", 0.3333, 0.1667, 0.3747], ["Si", 0.5, 0.5, 0.3747], ["Si", 0.6667, 0.8333, 0.3747], ["Si", 0.5, 1.0, 0.3747], ["Si", 0.6667, 0.3333, 0.3747], ["Si", 0.8333, 0.6667, 0.3747], ["Si", 0.8333, 0.1667, 0.3747], ["C", 0.1667, 0.6667, 0.361], ["C", 0.3333, 0.0, 0.361], ["C", 0.1667, 0.1667, 0.361], ["C", 0.3333, 0.5, 0.361], ["C", 0.5, 0.8333, 0.361], ["C", 0.5, 0.3333, 0.361], ["C", 0.6667, 0.6667, 0.361], ["C", 0.8333, 0.0, 0.361], ["C", 0.6667, 0.1667, 0.361], ["C", 0.8333, 0.5, 0.361], ["C", 0.0, 0.8333, 0.361], ["C", 0.0, 0.3333, 0.361], ["H", 0.1667, 0.6667, 0.3379], ["H", 0.3333, 0.0, 0.3379], ["H", 0.1667, 0.1667, 0.3379], ["H", 0.3333, 0.5, 0.3379], ["H", 0.5, 0.8333, 0.3379], ["H", 0.5, 0.3333, 0.3379], ["H", 0.6667, 0.6667, 0.3379], ["H", 0.8333, 0.0, 0.3379], ["H", 0.6667, 0.1667, 0.3379], ["H", 0.8333, 0.5, 0.3379], ["H", 0.0, 0.8333, 0.3379], ["H", 0.0, 0.3333, 0.3379], ["Si", 0.0024, 0.5009, 0.9997], ["Si", 0.1694, 0.8334, 0.0002], ["Si", 0.9979, 0.0013, 0.0002], ["Si", 0.1687, 0.3328, 0.0004], ["Si", 0.3343, 0.6687, 0.9988], ["Si", 0.3338, 0.1649, 0.9991], ["Si", 0.4983, 0.4981, 0.0001], ["Si", 0.6648, 0.8303, 0.0015], ["Si", 0.5118, 0.0004, 0.9974], ["Si", 0.6688, 0.3351, 0.9993], ["Si", 0.8326, 0.666, 0.0001], ["Si", 0.8368, 0.17, 0.0007], ["C", 0.1672, 0.6664, 0.0134], ["C", 0.3398, 0.0002, 0.0115], ["C", 0.1674, 0.166, 0.0135], ["C", 0.334, 0.5009, 0.0131], ["C", 0.5003, 0.8323, 0.0137], ["C", 0.5006, 0.3326, 0.013], ["C", 0.6663, 0.664, 0.0135], ["C", 0.8318, 0.0003, 0.014], ["C", 0.6697, 0.1697, 0.0131], ["C", 0.836, 0.5015, 0.0132], ["C", 0.0006, 0.8338, 0.0131], ["C", 0.0035, 0.3355, 0.0134], ["Si", 0.1666, 0.6663, 0.0542], ["Si", 0.3352, 0.0001, 0.0535], ["Si", 0.1667, 0.1664, 0.0542], ["Si", 0.3334, 0.5002, 0.0541], ["Si", 0.4996, 0.8332, 0.0542], ["Si", 0.4999, 0.3328, 0.054], ["Si", 0.6662, 0.6656, 0.0545], ["Si", 0.8327, 0.0, 0.0546], ["Si", 0.6666, 0.1668, 0.054], ["Si", 0.834, 0.5003, 0.0542], ["Si", 0.9999, 0.8331, 0.0542], ["Si", 0.0007, 0.3338, 0.0544], ["C", 0.1667, 0.5, 0.0679], ["C", 0.3333, 0.8333, 0.0679], ["C", 0.1667, 1.0, 0.0679], ["C", 0.3333, 0.3333, 0.0679], ["C", 0.5, 0.6667, 0.0679], ["C", 0.5, 0.1667, 0.0679], ["C", 0.6667, 0.5, 0.0679], ["C", 0.8333, 0.8333, 0.0679], ["C", 0.6667, 1.0, 0.0679], ["C", 0.8333, 0.3333, 0.0679], ["C", 0.0, 0.6667, 0.0679], ["C", 0.0, 0.1667, 0.0679], ["Si", 0.1667, 0.5, 0.1089], ["Si", 0.3333, 0.8333, 0.1089], ["Si", 0.1667, 1.0, 0.1089], ["Si", 0.3333, 0.3333, 0.1089], ["Si", 0.5, 0.6667, 0.1089], ["Si", 0.5, 0.1667, 0.1089], ["Si", 0.6667, 0.5, 0.1089], ["Si", 0.8333, 0.8333, 0.1089], ["Si", 0.6667, 1.0, 0.1089], ["Si", 0.8333, 0.3333, 0.1089], ["Si", 0.0, 0.6667, 0.1089], ["Si", 0.0, 0.1667, 0.1089], ["C", 0.1667, 0.6667, 0.1225], ["C", 0.3333, 0.0, 0.1225], ["C", 0.1667, 0.1667, 0.1225], ["C", 0.3333, 0.5, 0.1225], ["C", 0.5, 0.8333, 0.1225], ["C", 0.5, 0.3333, 0.1225], ["C", 0.6667, 0.6667, 0.1225], ["C", 0.8333, 0.0, 0.1225], ["C", 0.6667, 0.1667, 0.1225], ["C", 0.8333, 0.5, 0.1225], ["C", 0.0, 0.8333, 0.1225], ["C", 0.0, 0.3333, 0.1225], ["Si", 0.1667, 0.6667, 0.1633], ["Si", 0.3333, 0.0, 0.1633], ["Si", 0.1667, 0.1667, 0.1633], ["Si", 0.3333, 0.5, 0.1633], ["Si", 0.5, 0.8333, 0.1633], ["Si", 0.5, 0.3333, 0.1633], ["Si", 0.6667, 0.6667, 0.1633], ["Si", 0.8333, 0.0, 0.1633], ["Si", 0.6667, 0.1667, 0.1633], ["Si", 0.8333, 0.5, 0.1633], ["Si", 0.0, 0.8333, 0.1633], ["Si", 0.0, 0.3333, 0.1633], ["C", 1.0, 0.5, 0.1768], ["C", 0.1667, 0.8333, 0.1768], ["C", 0.0, 0.0, 0.1768], ["C", 0.1667, 0.3333, 0.1768], ["C", 0.3333, 0.6667, 0.1768], ["C", 0.3333, 0.1667, 0.1768], ["C", 0.5, 0.5, 0.1768], ["C", 0.6667, 0.8333, 0.1768], ["C", 0.5, 1.0, 0.1768], ["C", 0.6667, 0.3333, 0.1768], ["C", 0.8333, 0.6667, 0.1768], ["C", 0.8333, 0.1667, 0.1768], ["Si", 1.0, 0.5, 0.2177], ["Si", 0.1667, 0.8333, 0.2177], ["Si", 0.0, 0.0, 0.2177], ["Si", 0.1667, 0.3333, 0.2177], ["Si", 0.3333, 0.6667, 0.2177], ["Si", 0.3333, 0.1667, 0.2177], ["Si", 0.5, 0.5, 0.2177], ["Si", 0.6667, 0.8333, 0.2177], ["Si", 0.5, 1.0, 0.2177], ["Si", 0.6667, 0.3333, 0.2177], ["Si", 0.8333, 0.6667, 0.2177], ["Si", 0.8333, 0.1667, 0.2177], ["C", 0.1667, 0.6667, 0.2313], ["C", 0.3333, 0.0, 0.2313], ["C", 0.1667, 0.1667, 0.2313], ["C", 0.3333, 0.5, 0.2313], ["C", 0.5, 0.8333, 0.2313], ["C", 0.5, 0.3333, 0.2313], ["C", 0.6667, 0.6667, 0.2313], ["C", 0.8333, 0.0, 0.2313], ["C", 0.6667, 0.1667, 0.2313], ["C", 0.8333, 0.5, 0.2313], ["C", 0.0, 0.8333, 0.2313], ["C", 0.0, 0.3333, 0.2313], ["H", 0.1667, 0.6667, 0.2545], ["H", 0.3333, 0.0, 0.2545], ["H", 0.1667, 0.1667, 0.2545], ["H", 0.3333, 0.5, 0.2545], ["H", 0.5, 0.8333, 0.2545], ["H", 0.5, 0.3333, 0.2545], ["H", 0.6667, 0.6667, 0.2545], ["H", 0.8333, 0.0, 0.2545], ["H", 0.6667, 0.1667, 0.2545], ["H", 0.8333, 0.5, 0.2545], ["H", 0.0, 0.8333, 0.2545], ["H", 0.0, 0.3333, 0.2545], ["O", 0.9983, 0.998, 0.6279], ["O", 0.4899, 0.9996, 0.6289], ["O", 0.0746, 0.9541, 0.9068], ["Sc", 0.244, 0.1659, 0.768], ["O", 0.2291, 0.4681, 0.8414], ["O", 0.8258, 0.6645, 0.9634], ["O", 0.5036, 0.6654, 0.6757], ["O", 0.7467, 0.8435, 0.9151], ["Hf", 0.8272, 0.4843, 0.9353], ["O", 0.6617, 0.0042, 0.6744], ["Sc", 0.0088, 0.8507, 0.9435], ["O", 0.2815, 0.8508, 0.903], ["Sc", 0.2034, 0.6988, 0.9349], ["O", 0.8525, 0.1771, 0.965], ["Hf", 0.3265, 0.9966, 0.6584], ["O", 0.0014, 0.4965, 0.9631], ["Hf", 0.6273, 0.2449, 0.8314], ["O", 0.2447, 0.8508, 0.844], ["O", 0.9217, 0.1431, 0.9124], ["Sc", 0.1711, 0.6726, 0.7041], ["O", 0.3424, 0.6635, 0.6286], ["O", 0.9894, 0.1377, 0.6786], ["O", 0.7183, 0.7688, 0.8512], ["O", 0.8186, 0.297, 0.6848], ["O", 0.977, 0.1837, 0.8573], ["O", 0.3286, 0.6752, 0.964], ["Sc", 0.9938, 0.7958, 0.6531], ["O", 0.6527, 0.4454, 0.8387], ["O", 0.6803, 0.3781, 0.73], ["O", 0.921, 0.7306, 0.7982], ["O", 0.3769, 0.777, 0.793], ["O", 0.9194, 0.0251, 0.8039], ["Sc", 0.9974, 0.363, 0.66], ["Sc", 0.8823, 0.5484, 0.8235], ["Sc", 0.3312, 0.4977, 0.6587], ["O", 0.0576, 0.0301, 0.7478], ["O", 0.1484, 0.9831, 0.6771], ["O", 0.4361, 0.1397, 0.8559], ["Hf", 0.96, 0.4129, 0.771], ["O", 0.8271, 0.6683, 0.627], ["Sc", 0.6582, 0.6397, 0.6555], ["O", 0.0015, 0.6563, 0.682], ["O", 0.6617, 0.8306, 0.628], ["O", 0.8475, 0.3387, 0.9119], ["Sc", 0.4895, 0.8225, 0.6565], ["Sc", 0.7159, 0.1062, 0.7151], ["O", 0.8025, 0.9876, 0.7283], ["Sc", 0.612, 0.8108, 0.8802], ["Sc", 0.433, 0.9487, 0.8733], ["Sc", 0.9002, 0.8607, 0.8276], ["O", 0.8352, 0.3548, 0.8502], ["O", 0.6968, 0.5265, 0.9119], ["Sc", 0.8282, 0.9991, 0.6525], ["Hf", 0.8356, 0.5536, 0.7109], ["O", 0.3291, 0.1725, 0.9638], ["O", 0.664, 0.3308, 0.6272], ["Sc", 0.9075, 0.0902, 0.7657], ["Sc", 0.0204, 0.3354, 0.936], ["Sc", 0.1678, 0.1693, 0.6569], ["Sc", 0.6669, 0.1948, 0.6542], ["O", 0.5558, 0.0019, 0.9633], ["Sc", 0.4927, 0.3208, 0.703], ["Sc", 0.0708, 0.1172, 0.8882], ["Sc", 0.3729, 0.9156, 0.7672], ["Sc", 0.0404, 0.8162, 0.7617], ["O", 0.5411, 0.0467, 0.7409], ["O", 0.2438, 0.3026, 0.9014], ["O", 0.2189, 0.9725, 0.7847], ["O", 0.91, 0.68, 0.8577], ["O", 0.6451, 0.0799, 0.85], ["O", 0.2535, 0.2158, 0.8107], ["O", 0.9956, 0.4863, 0.6285], ["O", 0.0032, 0.6757, 0.9182], ["O", 0.316, 0.1465, 0.6286], ["Hf", 0.7208, 0.0003, 0.9398], ["O", 0.1681, 0.5149, 0.9123], ["O", 0.4921, 0.1599, 0.6796], ["O", 0.3291, 0.3264, 0.6802], ["O", 0.8372, 0.8282, 0.6734], ["O", 0.1606, 0.8267, 0.9647], ["O", 0.2042, 0.8024, 0.7405], ["O", 0.8915, 0.7448, 0.7292], ["O", 0.8147, 0.2174, 0.7537], ["O", 0.4127, 0.2405, 0.7443], ["O", 0.4915, 0.4957, 0.9638], ["O", 0.1717, 0.332, 0.9642], ["Sc", 0.2692, 0.6757, 0.8259], ["O", 0.093, 0.9905, 0.8509], ["Sc", 0.3013, 0.513, 0.8827], ["Sc", 0.1068, 0.2737, 0.8219], ["O", 0.5123, 0.6036, 0.897], ["O", 0.1702, 0.8433, 0.6278], ["O", 0.4864, 0.1287, 0.7985], ["O", 0.0588, 0.5522, 0.805], ["O", 0.6834, 0.3525, 0.9643], ["Sc", 0.6955, 0.5832, 0.87], ["Hf", 0.2752, 0.0459, 0.8271], ["Hf", 0.8175, 0.1994, 0.8772], ["O", 0.9915, 0.5298, 0.7355], ["O", 0.6647, 0.5083, 0.6851], ["O", 0.6275, 0.0019, 0.9009], ["O", 0.8316, 0.1704, 0.6286], ["O", 0.6648, 0.8214, 0.9659], ["O", 0.1626, 0.3313, 0.63], ["Sc", 0.605, 0.2367, 0.7615], ["O", 0.1712, 0.5023, 0.6828], ["O", 0.9858, 0.9959, 0.9652], ["Sc", 0.6396, 0.6549, 0.9361], ["O", 0.4939, 0.5041, 0.6282], ["Sc", 0.0948, 0.8139, 0.8814], ["Sc", 0.9424, 0.9461, 0.7096], ["Sc", 0.3302, 0.3233, 0.9417], ["O", 0.0674, 0.3012, 0.7791], ["O", 0.7704, 0.369, 0.7931], ["O", 0.4115, 0.7458, 0.8637], ["O", 0.3301, 0.8336, 0.679]]}, "definitions": "The barrier for holes is the channel's valence edge less the insulator's, and that for electrons is the insulator's conduction edge less the channel's. By our own rule, the glass's valence edge passes over one filled level for every 20 anions, which in oxides usually puts it 0.2 to 0.7 eV under the highest, and with nitrogen can put it further. Its conduction edge passes over up to as many empty levels that are spread over fewer than ten atoms.", "run_times": ["r²SCAN and HSE06 on the channel's crystal (8 atoms): 8 s on 16 vCPUs (Intel Xeon).", "melt, quench and vibrations of the glass with PET-MAD, 6 runs (104 atoms): 899 to 1,171 s each on 4 vCPUs (Intel Xeon).", "r²SCAN relaxation of the glass in the DFT code, 6 runs (104 atoms): 169 to 584 s each on 16 vCPUs (AMD EPYC, Intel Xeon).", "levels of the glass in the DFT code, once with HSE06 and twice with dielectric-dependent PBE0, 6 runs (104 atoms): 291 to 599 s each on 16 vCPUs (AMD EPYC, Intel Xeon).", "melt and quench of the insulator on the channel with PET-MAD, 10 runs (284 atoms): 806 to 1,730 s each on 16 vCPUs (AMD EPYC, Intel Xeon).", "r²SCAN relaxation of the stack in the DFT code, 10 runs (380 atoms): 198 to 506 s each on 16 vCPUs (AMD EPYC, Intel Xeon)."]}